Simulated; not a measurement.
{"formula": "RbMnTc2O8", "space_group": "P-3", "property": "band gap", "method": {"name": "HSE06, without phonons or spin–orbit coupling", "program": "dft", "known_error": "In our tests HSE06 and r²SCAN disagreed on which magnets are half-metals, as on Co₂MnSi and Co₂FeSi, and we have no test of one spin's gap against measurement."}, "notes": ["HSE06 exaggerates a metal's splitting of the spins, and can make a half-metal of one that really has no such gap, or no moments.", "The calculation keeps the crystal's symmetry, so it could miss a gap that needs orbitals or charges to order, or atoms to pair.", "Spin–orbit coupling, which is left out, can open a gap in a partly filled 4d or 5d shell.", "The remaining notes are on the crystal's structure and ground state.", "Without a U, r²SCAN can turn an insulating oxide or halide with moments into a metal.", "r²SCAN can give a metal moments that are too large, or that the real one lacks, and can choose the wrong order."], "caution": "Some of these results are doubtful; see the notes after them.", "structure": {"cell": {"a": 5.574, "c": 7.65}, "sites": [["Rb", "1a", 0, 0, 0], ["Mn", "1b", 0, 0, 0.5], ["Tc", "2d", "1/3", "2/3", 0.265], ["O", "2d", "1/3", "2/3", 0.0402], ["O", "6g", 0.0945, 0.3338, 0.3385]], "relaxed_in": "r²SCAN", "starting_structure": "a calculated one from the Alexandria database"}, "values": {"band_gap_eV": 0.0, "gap_of_one_spin_eV": 2.58}, "ground_state": {"method": "r²SCAN", "program": "dft", "energy_above_hull_meV_per_atom": 108, "band_gap_eV": 0.0, "magnetic_order": "ferromagnetic"}, "notes_on_the_results": {"notes": ["It is a half-metal in HSE06: the majority spin has a gap of 2.58 eV, with the Fermi level about 1.7 eV above the gap's lower edge.", "HSE06's state is the lower of two that were found with the d or f orbitals filled differently, by 10 meV per atom.", "In r²SCAN it is a half-metal too.", "The remaining notes are on the crystal's structure and ground state.", "The Mn ions lie on a symmetry axis and, by a rough count from the net moment, may have their d level partly filled. Uniform strains that split it led to no clearly lower state, but no run started from a Jahn–Teller distortion that alternates from ion to ion. So r²SCAN could have missed a gap that needs such a distortion, or an order of the orbitals or charges.", "The ground state's Fermi level lies about 0.2 eV above a gap of about 0.8 eV, with 1 electron between them for every 12 atoms."]}, "run_times": {"this_property": ["HSE06 single point with band energies, 2 runs (12 atoms, 81 k-points, bands at 6 k-points, spin-polarised): 38 to 89 s each on 16 vCPUs (AMD EPYC).", "PBEsol+U single point, 3 runs (12 atoms, 18 k-points, spin-polarised): 7 to 58 s each on 4 vCPUs, summing to 75 s.", "PBEsol+U search for the lowest filling of the orbitals (12 atoms, 18 k-points, spin-polarised, light settings): 1.8 min on 4 vCPUs (Intel Xeon).", "PBEsol+U single point (12 atoms, 18 k-points, spin-polarised): 17 s on 4 vCPUs (Intel Xeon).", "Together these used 47 vCPU-minutes."]}}